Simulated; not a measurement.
{"fragment": "Al(acac)", "formula": "AlC5H7O2", "abbreviations": {"acac": "acetylacetonate, C5H7O2"}, "face": "Ru(10-15)", "about": "Part of a network of reactions for the thermal atomic layer deposition of Ru on itself. The slab was cut from the crystal at rev-vdW-DF2's lattice (a = 2.711, c = 4.276 Å), and is 7.2 Å thick, with its lowest 50% of atoms held. It has narrow (0001) terraces, between steps of both close-packed sorts. In rev-vdW-DF2's tests of this slab with Cl, CO and an adatom, a finer k-mesh than the energies' moved an energy of adsorption by up to 0.01 eV (0.6%), a wider cell (where the site was the same) by 0.01 eV (0.6%), and more held layers by 0.13 eV (7.0%), where the percentages are of those energies' mean size.", "method": "Plane-wave PAW DFT. rev-vdW-DF2 made the structures and vibrations, from starts that learned potentials proposed, and r²SCAN+rVV10, optB88-vdW and RPBE are single points on those structures. optB88-vdW is close kin to rev-vdW-DF2, so their agreement shows little, and RPBE has no dispersion, so it binds large fragments too weakly. A star marks what is adsorbed. Each fragment is alone in its cell on a clean face, where a film that grows is crowded and rough. Energies are electronic, with no zero-point energy unless they say so. The slab is Ru80, with its lowest 40 atoms held, in a cell of 1.35 nm² by 25 Å, with a dipole correction. Its k-mesh is 2×2 shifted for structures and 3×3 for energies, which are extrapolated from a Gaussian smearing of 0.2 eV. Each energy had a search for lower electronic states. rev-vdW-DF2's also tested for a magnet, and the other methods have spin only where it found one. Free molecules and solids were relaxed in rev-vdW-DF2 too, in cells and meshes of their own, and each method has one cutoff for them and the slab. Atoms count as bonded within 1.22 times the sum of their covalent radii plus 0.1 Å, and hollows of different stacking aren't told apart. Wavenumbers are with the slab held still, so by the reduced mass the stretch of a bond to one of its atoms is too low, by up to about half where that atom is much the lighter.", "search": "The learned potential PET-MAD relaxed 112 starts, which were made by docking it at random sites. It then tried 96 changes to the lowest. Another learned potential relaxed 144 more starts. DFT relaxed 5 of the proposed structures.", "known_errors": ["Against 9 binding energies of H, O and small molecules on Ru, Rh and Ir, derived from measurements, the mean absolute error was 0.33 eV (29% of the mean size) in rev-vdW-DF2, 0.49 (43%) in r²SCAN+rVV10, 0.33 (29%) in optB88-vdW and 0.29 (25%) in RPBE. In rev-vdW-DF2, all of them were too strong. RPBE's error is mostly that of NH₃ and two alkanes, which it binds too weakly or not at all. In rev-vdW-DF2, 7 differences between them of over 0.2 eV (0.61 on average) were 25% off, and 100% had the right sign. So rev-vdW-DF2 missed our pass mark (0.2 eV and 25%, with differences under 50% off and 85% right in sign). Trends between faces are barely tested. No measured case had a halogen, a precursor or a large ligand, or was on Mo or a compound.", "In all 26 whole reactions that were checked against tabulated enthalpies (of metal halides, carbonyls and RuO₄), all four methods put the way from the gaseous precursor to the film too far uphill, by a mean 1.6 to 1.9 eV a molecule (47% to 57% of the mean size). Their spread doesn't show this error, and how it's shared among the steps is unknown.", "A random 75 early fragments were searched again, about three times as hard and from another seed. In rev-vdW-DF2 that found a state over 0.1 eV lower (3% of a mean formation energy) in 6 of them, by at most 0.8 eV. The larger ones among them had had about 50 to 65 starts on PET-MAD, where later ones have 112."], "first_starts_that_became_something_else_on_PET-MAD": {"Al(CH3C(O)CC(CH3)O)* + H*": 5, "AlH(CH3C(O)CC(CH3)O)*": 1}, "formation_energy_eV": {"reaction": "Al(solid) + 5 CH4(g) + 2 H2O(g) → Al(acac)* + 8.5 H2(g)", "rev-vdW-DF2": 0.63, "r²SCAN+rVV10": 0.9, "optB88-vdW": 0.47, "RPBE": 3.22, "range": "2.75 eV, 211% of their mean size (0.43 eV without RPBE)", "signs": "agree"}, "in_rev-vdW-DF2": {"bonded": "Al to 5 Ru; C to 1 Ru (×3); O to 1 Ru", "bonds_to_the_slab_Å": {"Al1–Ru(s)": [2.57, 2.68, 2.73, 2.88, 2.94], "C6–Ru(s)": [2.34], "C8–Ru(s)": [2.25], "C10–Ru(s)": [2.18], "O15–Ru(s)": [2.12]}, "own_bonds_Å": {"C2–C6": 1.5, "Al1–O7": 1.81, "C6–O7": 1.34, "C6–C8": 1.43, "C8–C10": 1.47, "C10–C11": 1.5, "Al1–O15": 1.92, "C10–O15": 1.38}, "bader_charge_e": 0.5, "bader_charges_e": {"Al1": 1.93, "C2": -0.01, "C6": 0.56, "O7": -1.29, "C8": -0.12, "C10": 0.42, "C11": 0.04, "O15": -1.2}, "work_function_eV": {"clean": 4.87, "with_it": 4.33}, "d_band_centre_of_the_bonded_atoms_when_clean_eV": -1.45, "largest_move_of_a_slab_atom_Å": 0.1, "wavenumbers_cm-1": "67 75 89 132 158 165 189 213 257 269 280 335 349 365 376 419 475 549 611 656 779 817 859 934 958 982 1000 1104 1208 1223 1296 1314 1351 1363 1412 1417 1422 1456 2558 2909 2934 2987 3018 3023 3068", "poses_and_their_eV_above_it_on_the_structures_mesh": [["Al to 5 Ru; C to 1 Ru (×3); O to 1 Ru", 0.0], ["Al to 5 Ru; C to 1 Ru (×3); O to 1 Ru", 0.23], ["Al to 3 Ru; C to 1 Ru (×2); C to 2 Ru", 0.3]], "structure_Å": "Al1 0.00 0.00 0.79; C2 2.16 -2.89 2.41; H3 3.24 -3.01 2.54; H4 1.65 -3.19 3.35; H5 1.74 -3.64 1.67; C6 1.77 -1.49 2.04; O7 0.44 -1.26 2.02; C8 2.72 -0.43 2.07; H9 3.73 -0.65 2.41; C10 2.36 0.99 2.01; C11 3.05 1.96 2.93; H12 4.14 1.83 2.87; H13 2.74 1.78 3.98; H14 2.81 2.99 2.67; O15 1.06 1.32 1.68; Ru(s) 0.00 1.43 -1.53; Ru(s) 0.32 -1.30 -1.52; Ru(s) -2.07 -0.17 -0.71; Ru(s) 2.22 1.63 -0.07; Ru(s) 2.60 -1.05 -0.10"}, "run_times": ["a search for a fragment's poses with the learned potential PET-MAD (95 atoms): 1,363 s on 16 vCPUs (Intel Xeon).", "relaxations with a learned potential, and not DFT (95 atoms): 43 s on one shared H100.", "rev-vdW-DF2 relaxation of a slab, 6 runs (80 to 95 atoms): 45 to 793 s each on 16 vCPUs (AMD EPYC, Intel Xeon).", "rev-vdW-DF2 single point on a slab, with a search for lower electronic states, 3 runs (80 to 95 atoms): 31 to 522 s each on 16 vCPUs (AMD EPYC, Intel Xeon).", "r²SCAN+rVV10 single point on a slab, with a search for lower electronic states, 2 runs (80 to 95 atoms): 170 to 746 s each on 16 vCPUs (AMD EPYC, Intel Xeon).", "optB88-vdW single point on a slab, with a search for lower electronic states, 2 runs (80 to 95 atoms): 45 to 113 s each on 16 vCPUs (AMD EPYC).", "RPBE single point on a slab, with a search for lower electronic states, 2 runs (80 to 95 atoms): 39 to 97 s each on 16 vCPUs (AMD EPYC, Intel Xeon).", "rev-vdW-DF2 force constants of an adsorbate by finite differences in the DFT code, 3 runs (95 atoms): 902 to 930 s each on 16 vCPUs (AMD EPYC)."]}